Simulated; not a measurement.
{"formula": "BaCa3Al8", "space_group": "P3m1", "property": "optical response and colour of a metal", "method": {"name": "r²SCAN", "program": "dft", "known_error": "In our tests on 21 metals, its reflectance near 633 nm missed the measured one by 4 percentage points in the median, but by 19 to 28 in copper, TiN and AuAl₂, and in an earlier test by 38 in VN."}, "notes": ["The spectrum is that of independent particles, without local fields or spin–orbit coupling. The free electrons' damping isn't calculated, but taken as 0.1 eV. The transitions between bands are smeared by 0.1 eV, and their lifetimes, which would smooth peaks and dips, are left out.", "A reflectance is a flat surface's at normal incidence, and the colour is that of its mirror reflection in daylight. They and ε are means over polarisations. The film is free-standing and has that mean ε, and the sunlight is AM1.5G. The sphere is far smaller than the wavelength, and a value for a range is a mean over photon energy. The dip is the lowest clear local minimum from 390 to 750 nm, and its place is only rough.", "The lowest plasmon is taken as the first energy at which ε₁ rises through zero with an ε₂ under 2, or under 5 if that zero is sharp. The strongest peak of energy loss can lie far higher. Over 8 eV ε₁ often grazes zero, so the plasmon can be many eV wide, and another zero could have counted. Its energy hasn't been tested against measurement."], "caution": "The crystal's structure or ground state is in some doubt; see the notes after the results.", "structure": {"cell": {"a": 5.747, "c": 9.429}, "sites": [["Ba", "1a", 0, 0, 0], ["Ca", "1a", 0, 0, 0.368], ["Ca", "1b", "1/3", "2/3", 0.5017], ["Ca", "1b", "1/3", "2/3", 0.8648], ["Al", "1c", "2/3", "1/3", 0.4398], ["Al", "1c", "2/3", "1/3", 0.9345], ["Al", "3d", 0.4973, 0.5027, 0.1943], ["Al", "3d", 0.8347, 0.1653, 0.677]], "relaxed_in": "r²SCAN", "starting_structure": "a calculated one from the Alexandria database"}, "values": {"unscreened_plasma_energy_of_free_electrons_eV": 4.18, "least_unscreened_plasma_energy_over_polarisations_eV": 3.49, "polarisation_of_plasmon_and_onset": "across c", "lowest_plasmon_eV": 12.36, "interband_onset_eV": null, "reflectance_percent": {"450 nm": 60, "550 nm": 57, "633 nm": 58, "650 nm": 59}, "permittivity_at_633_nm": {"ε1": -5.0, "ε2": 17}, "dip_in_reflectance": {"wavelength_nm": 560, "reflectance_percent": 57}, "interband_ε2": {"0.5 eV": 97, "0.75 eV": 64, "1 eV": 39, "1.25 eV": 29, "1.5 eV": 21, "2 eV": 17, "3 eV": 14, "5 eV": 4.7}, "plasmonic_quality_−ε1/ε2_at_633_nm": 0.28, "colour_CIELAB": {"L*": 80, "a*": 1, "b*": -2, "C*": 2}, "sunlight_absorbed_by_an_opaque_piece_percent": 33, "daylight_through_a_10_nm_film_percent": 24, "width_of_hyperbolic_range_eV": 0.0, "absorption_of_a_small_sphere_in_water_um2_per_um3": {"400 to 700 nm": 15, "700 to 1350 nm": 4.9}, "mean_interband_ε2_from_800_to_2500_nm": 46}, "ground_state": {"method": "r²SCAN", "program": "dft", "energy_above_hull_meV_per_atom": 59, "magnetic_order": "none"}, "notes_on_the_results": {"notes": ["The free electrons' plasma energy is 4.18 eV (4.5 across c and 3.5 along c). The plasmon is given for light polarised across c, where the crystal conducts best. With the transitions between bands, the lowest plasmon lies at 12.36 eV, where that polarisation's ε₁ rises through zero and ε₂, with the free electrons' part, is 0.15.", "For light polarised across c, the ε₂ of the transitions between bands is already over 1 at 0.3 eV, the lowest energy that is looked at, so no onset is given. A clear window, in which it stays under 1 just above the plasmon, is looked for only where the plasmon lies under 5 eV.", "At 633 nm, depending on the polarisation, it reflects 55% across c and 64% along c, a contrast of 9 points.", "The absorption of a small sphere of it in water has no strong, clear peak between 0.5 and 5 eV, but rises to 98 μm² per μm³ by 5 eV. The sphere's plasmon needs ε₁ near −3.5 and a small ε₂.", "The remaining notes are on the crystal's structure and ground state.", "Another structure of this formula, one from Alexandria in space group R3m, lies 14 meV per atom below the crystal."]}, "run_times": {"this_property": ["r²SCAN single point with independent-particle optics (12 atoms, 288 k-points, 131 bands, k·p interpolation between the k-points): 1.8 min on 4 vCPUs (Intel Xeon)."]}}